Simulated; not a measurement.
{"formula": "CsCdInTe3", "space_group": "C2/c", "property": "relaxed structure and ground state", "method": {"name": "optB86b-vdW", "program": "VASP 6.6.1", "in_general": "The crystal is relaxed with density functional theory in VASP, a plane-wave PAW code, using optB86b-vdW, a nonlocal van der Waals functional, with spin. DFT starts from a learned potential's guess (PET-MAD or PET-OMat) where that lies near the starting structure, and from the starting structure too where the guess goes far. A few collinear magnetic orders are tried wherever a moment survives, and the relaxation keeps the starting symmetry unless such an order lowers it. All this is at 0 K, for perfectly ordered crystals, without zero-point energy, spin–orbit coupling or a Hubbard U. VASP gives the energies, forces and stresses, and our own optimiser moves the atoms and the cell, with the stress corrected for the finite cutoff.", "caveats": ["Spin–orbit coupling, which is left out, may narrow this gap. In our tests on 257 tellurides, pooled over methods from PBE and r²SCAN to hybrids and G₀W₀, it took 0.2 eV off the gap in the median, and up to 0.6."]}, "values": {"volume_Å3_per_atom": 40.31, "density_g_per_cm3": 5.1, "formation_energy_eV_per_atom": -0.623, "band_gap_eV": 1.22, "least_direct_gap_eV": 1.22, "magnetic_order": "none"}, "structure": {"cell": {"a": 12.595, "b": 12.594, "c": 24.599, "beta": 97.38}, "sites": [["Cs", "8f", 0.0823, 0.3115, 0.0763], ["Cs", "8f", 0.1675, 0.0619, 0.4238], ["Cd", "4e", 0, 0.4389, 0.25], ["Cd", "4e", 0, 0.9364, 0.25], ["Cd", "8f", 0.2487, 0.3124, 0.7495], ["In", "8f", 0.0328, 0.3119, 0.878], ["In", "8f", 0.2175, 0.0619, 0.6218], ["Te", "8f", 0.0736, 0.1866, 0.5503], ["Te", "8f", 0.0949, 0.0753, 0.1787], ["Te", "8f", 0.119, 0.4496, 0.6788], ["Te", "8f", 0.1307, 0.3007, 0.3219], ["Te", "8f", 0.1554, 0.175, 0.8205], ["Te", "8f", 0.176, 0.4361, 0.9498]], "relaxed_in": "optB86b-vdW", "starting_structure": "a measured one from the Crystallography Open Database", "before_relaxation": {"space_group": "C2/c", "cell": {"a": 12.523, "b": 12.517, "c": 24.441, "beta": 97.38}, "sites": [["Cs", "8f", 0.0813, 0.3122, 0.0762], ["Cs", "8f", 0.1681, 0.0627, 0.4238], ["Cd", "4e", 0, 0.4395, 0.25], ["Cd", "4e", 0, 0.9357, 0.25], ["Cd", "8f", 0.2478, 0.3127, 0.75], ["In", "8f", 0.0321, 0.3124, 0.8782], ["In", "8f", 0.218, 0.0625, 0.6221], ["Te", "8f", 0.0756, 0.1875, 0.552], ["Te", "8f", 0.0979, 0.0718, 0.1795], ["Te", "8f", 0.1172, 0.4477, 0.6793], ["Te", "8f", 0.1331, 0.3033, 0.3205], ["Te", "8f", 0.1525, 0.1774, 0.8206], ["Te", "8f", 0.1746, 0.4374, 0.9479]]}}, "measured": ["Measured at an unlisted temperature: a = 12.523 Å, b = 12.517 Å, c = 24.441 Å and β = 97.38° (Li et al., Chemistry of Materials, 2013; COD 4001777). The relaxed volume is 1.9% larger. In the measured cell, the relaxed fractional coordinates put every atom within 0.06 Å of its measured place."], "notes_on_the_results": {"notes": ["Relaxed CsCdInTe₃: space group C2/c, 48 atoms in the primitive cell, 40.31 Å³ per atom, 5.10 g/cm³", "Neighbours: Cs1 and Cs2 have 8 Te (6 at 3.80 to 3.92 and 2 at 4.46 to 4.53 Å) and 2 Cs at 4.45 to 4.46 Å. Cd1, Cd2 and Cd3 have 4 Te at 2.82 to 2.85 Å [CdTe₄ tetrahedron, angles 103 to 120°]. In1 and In2 have 4 Te at 2.81 to 2.83 Å [InTe₄ tetrahedron, angles 104 to 121°]. Te1 and Te6 have 2 In at 2.83 Å (104° apart) and 4 Cs (2 at 3.80 to 3.81 and 2 at 4.46 to 4.53 Å). Te2, Te3, Te4 and Te5 have 1 In at 2.81 to 2.82 Å, 2 Cd at 2.82 to 2.85 Å and 2 Cs at 3.89 to 3.92 Å.", "Formation energy: −0.623 eV per atom, from bcc Cs (space group Im-3m), hcp Cd (space group P6_3/mmc), tetragonal In (space group I4/mmm) and trigonal Te (space group P3_121).", "Magnetism: no moments survive from a start with parallel spins.", "Band gap (optB86b-vdW): 1.22 eV, direct, at Γ. Spin–orbit coupling, which is left out, may narrow this gap. In our tests on 257 tellurides, pooled over methods from PBE and r²SCAN to hybrids and G₀W₀, it took 0.2 eV off the gap in the median, and up to 0.6."]}, "run_times": {"this_calculation": ["The learned potential PET-MAD, first guess at the structure, which DFT may not use (48 atoms): 14 s on 4 vCPUs (AMD EPYC).", "VASP, optB86b-vdW single point (48 atoms, 4 k-points, spin-polarised, light settings): 27 min on 32 vCPUs (Intel Xeon).", "The learned potential PET-OMat, finite-difference Hessian to precondition DFT's relaxation, 2 runs (48 atoms): 15 to 18 s each on 4 vCPUs (AMD EPYC).", "VASP, optB86b-vdW relaxation, 2 runs (48 atoms): 39 min (4 k-points, 4 steps) and 50 min (15 k-points, 3 steps) on 32 vCPUs.", "VASP, optB86b-vdW single point with band energies (48 atoms, 9 k-points, bands at 38 k-points): 87 min on 32 vCPUs (Intel Xeon).", "Together these used 108 vCPU-hours."]}}